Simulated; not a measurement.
{"kind": "a ferroelectric domain wall's energy and its barrier to moving", "material": "HfO₂", "phase": "the polar orthorhombic phase (Pca2₁), with its long axis a, its polar and spacer layers of oxygen stacked along b, and its polar axis c. Its non-polar parent is taken as the cubic fluorite", "condition": "a bulk crystal strained across its polar axis, by +2% in both directions, with c relaxed, as in a film", "wall": "180° wall on (100), with the tetragonal pattern reversed and the polar layers in register", "domains": "B is A under the operation (a,b,−c) about a cation's site of the cubic fluorite. The tetragonal pattern is the oxygen columns' alternating shift along a.", "route": "As the wall moves, the threefold oxygens pass through the cations' plane, into the next tetrahedron along c.", "method": "Plane-wave PAW DFT at 0 K, with no applied field and no zero-point energy, in our DFT code, whose builds are named with the runs below. The main method is r²SCAN+rVV10, on whose forces the structures were relaxed. The periodic cell has 120 sites and two walls, and is 53 Å long. Its first two vectors are the single domain's, and its third was free, under that domain's own stress, so that the energies are enthalpies. The two domains were joined at a plane and relaxed, from 1 start. The learned potential PET-MAD then relaxed 15 shaken or shifted copies of one wall, and DFT tried 1 of the other forms that it found. The step is a climbing elastic band of 7 images, on which one wall moves by 2.67 Å to its next like place, everywhere at once. PET-MAD relaxed 2 starting paths, and DFT 1 of them, with steps that the potential proposed. For those starts and steps, a rough term for long-range electric fields was added to the potential. All that was done again in r²SCAN and PBEsol, each from its own relaxed crystal. The values in LDA and HSE06 are single points on the main method's structures, stretched to each one's own lattice, which tend to agree better than separate relaxations would. Our DFT code's energies are on a 4×4×1 k-mesh through Γ, where the relaxations had it shifted, at a cutoff of 540 eV (510 in HSE06). Its search for lower electronic states was on for each of those points, which were closed shells, without spin. A real wall moves far more easily, by small nuclei and with the help of heat.", "numerical_checks": "In a few early wurtzites and PbTiO₃, VASP's wall energies and barriers on the same structures lay within 3% of these. In 19 walls a search three times as wide changed no energy by over 0.1%, and lowered no barrier by over 3.4 mJ/m² (7%). In short cells of 17 wurtzites and PbTiO₃ the RPA's wall energies lay 3 to 14% over r²SCAN's, and its barriers within 9%. In AgI, CuI and CuBr its energies were 25 to 290% higher, and its barriers up to 41%. In nine fluorites its energies lay within 3%, but for the Pbca wall's, which were about 10 mJ/m² (35 to 71%) lower, and its barriers were up to 54% higher. In longer cells GaN's values moved by under 1%, and the energy and barrier of PbTiO₃'s 90° wall by 1.5 and 11%.", "series": ["The 180° wall on (100), with the tetragonal pattern reversed and the polar layers in register, moving so that the threefold oxygens pass through the cations' plane, into the next tetrahedron along c, in bulk HfO₂ that is strained across its polar axis, changing the biaxial strain"], "lab_check": "No measured wall energy, barrier or binding energy was found for HfO₂ or ZrO₂, so these values are unchecked. Of the first twelve 180° walls calculated in Hf₀.₅Zr₀.₅O₂, the main method's lowest is the one that is locally Pbca, which is the one that has been imaged (PMC8814215). That is a weak test, since earlier calculations agree. A preprint's line scans find more La at two of HfO₂'s walls than in the domains (arXiv:2603.15041), and our mark, set beforehand, was that La paired with a vacancy binds by over 0.05 eV at more than half of the walls. It does so at four of the six that were calculated, one of them by only 0.07 eV, and the other two give no binding, since the vacancy hops. That too is weak, as it tests only a sign, and our rule for telling a hop was settled after those runs.", "wall_energy_mJ_per_m2": {"r²SCAN+rVV10": 348.9, "r²SCAN": 374.1, "PBEsol": 335.2, "LDA": 326.9, "HSE06": 395.6}, "barrier_to_one_step_mJ_per_m2": {"r²SCAN+rVV10": 18.8, "r²SCAN": 24.1, "PBEsol": 23.3, "LDA": 22.2, "HSE06": 27.6}, "agreement": "The methods agree on the sign of the wall's energy, and span 17% of the largest value. The methods agree on the sign of the barrier, and span 32% of the largest value.", "frame": "The wall lies in the xy plane, with the domain A above it and B below, and a step moves it upwards, so that B grows. From the non-polar parent, A's cations are shifted against its anions towards +x, and B's towards −x, and at a 90° wall both towards +z as well. A row is a line of atoms along x.", "in_r²SCAN+rVV10": {"single_domain": {"lattice_Å": {"a": 5.336, "b": 5.118, "c": 4.986}, "tensile_stress_GPa": {"a": 8.5, "b": 9.2, "c": 0.0}, "change_of_polarisation_as_the_wall_passes_by_Berry_phases_µC_per_cm2": 141.3}, "expansion_across_the_wall_pm": -10, "offset_of_A's_cation_lattice_from_B's_along_x_and_y_pm": [-15, -10], "rows_across_the_wall": {"columns": "element, height above the wall (Å), shift along x (Å) from the middle of its four cations in the cubic parent", "rows": ["O -6.7 0.554", "O -6.7 -0.005", "O -4.0 0.579", "O -4.0 0.000", "O -1.3 0.819", "O -1.3 -0.038", "O 1.3 -0.818", "O 1.3 0.038", "O 4.0 -0.579", "O 4.0 0.000", "O 6.7 -0.554", "O 6.7 0.005"]}, "bonds_and_charges": {"about": "An ion's neighbours are the counter-ions within 1.27 times the mean of its three shortest bonds.", "in_a_domain": {"Hf": {"ions_by_number_of_neighbours": {"7": 4}, "shortest_mean_longest_bond_Å": [2.046, 2.163, 2.301], "least_and_most_Bader_charge": [2.74, 2.74]}, "O": {"least_and_most_Bader_charge": [-1.37, -1.36]}}, "within_2.9_Å_of_the_wall": {"Hf": {"ions_by_number_of_neighbours": {"7": 6}, "shortest_mean_longest_bond_Å": [2.044, 2.168, 2.34], "least_and_most_Bader_charge": [2.72, 2.74]}, "O": {"least_and_most_Bader_charge": [-1.37, -1.35]}}, "the_same_at_the_top_of_the_step": {"Hf": {"ions_by_number_of_neighbours": {"6": 1, "7": 3}, "shortest_mean_longest_bond_Å": [2.02, 2.162, 2.28], "least_and_most_Bader_charge": [2.73, 2.73]}, "O": {"least_and_most_Bader_charge": [-1.38, -1.35]}}}, "step": {"wall's_area_in_the_cell_Å2": 25.5, "images'_energies_meV": [0, 12, 30, 1, 10, 30, 21, 1, 0], "share_of_the_step's_dipole_by_formal_charges": [0.0, 0.09, 0.24, 0.45, 0.59, 0.75, 0.85, 0.98, 1.0], "furthest_move": "O, by 0.76 Å"}}, "in_r²SCAN": {"lattice_Å": {"a": 5.351, "b": 5.131, "c": 5.005}, "tensile_stress_GPa": {"a": 7.7, "b": 9.0, "c": 0.0}, "change_of_polarisation_as_the_wall_passes_by_Berry_phases_µC_per_cm2": 145.9}, "in_PBEsol": {"lattice_Å": {"a": 5.333, "b": 5.118, "c": 4.983}, "tensile_stress_GPa": {"a": 8.1, "b": 8.8, "c": 0.0}, "change_of_polarisation_as_the_wall_passes_by_Berry_phases_µC_per_cm2": 140.6}, "band_edges": {"about": "On the k-mesh, with the potentials lined up in the middles of the domains.", "r²SCAN+rVV10": {"gap_of_a_single_domain_eV": 4.973, "gap_of_the_cell_with_walls_eV": 4.835, "shifts_of_its_valence_and_conduction_edges_eV": [0.02, -0.12]}, "HSE06": {"gap_of_a_single_domain_eV": 6.096, "gap_of_the_cell_with_walls_eV": 5.941, "shifts_of_its_valence_and_conduction_edges_eV": [0.03, -0.12]}}, "structure_in_r²SCAN+rVV10": {"about": "The atoms within 5.5 Å of the plane where the domains were joined, in Å.", "cell": [[4.986, 0.0, 0.0], [0.0, 5.118, 0.0], [0.001, -0.198, 53.164]], "atoms": ["Hf 0.077 -0.034 -5.122", "Hf 2.568 2.694 -5.470", "O 1.327 3.684 -3.891", "O 3.813 3.709 -4.070", "O -0.572 0.945 -3.304", "O 1.887 0.966 -4.590", "Hf 0.104 2.696 -2.470", "Hf 2.547 -0.041 -2.817", "O 1.249 4.198 -1.270", "O 3.739 4.002 -1.390", "O -0.293 1.777 -0.636", "O 2.009 1.751 -1.964", "Hf -0.080 -0.089 0.169", "Hf 2.571 2.648 -0.169", "O 1.243 3.478 1.270", "O 3.739 3.674 1.390", "O 0.483 0.807 1.964", "O 2.786 0.781 0.637", "Hf -0.055 2.599 2.817", "Hf 2.388 -0.137 2.470", "O 1.165 3.992 3.891", "O 3.665 3.967 4.070", "O 0.606 1.592 4.590", "O 3.064 1.613 3.304", "Hf -0.076 -0.135 5.470", "Hf 2.415 2.592 5.122"]}, "run_times": ["r²SCAN+rVV10 relaxation of the unit cell in our DFT code, with starts or steps proposed by the learned potential PET-MAD, and its Berry phases, 2 runs (12 atoms): 73 to 108 s each on 8 vCPUs (AMD EPYC).", "r²SCAN+rVV10 relaxations and elastic bands of a clean wall in our DFT code, with starts or steps proposed by the learned potential PET-MAD and a rough term for long-range fields (120 atoms): 3,200 s on 16 vCPUs (AMD EPYC).", "r²SCAN+rVV10 single points in our DFT code, with a search for lower electronic states (120 atoms): 1,228 s on 16 vCPUs (AMD EPYC).", "LDA relaxation of the unit cell in our DFT code, with starts or steps proposed by the learned potential PET-MAD, and its Berry phases, 2 runs (12 atoms): 55 to 107 s each on 8 vCPUs (AMD EPYC).", "LDA single points in our DFT code, with a search for lower electronic states (120 atoms): 366 s on 16 vCPUs (AMD EPYC).", "HSE06 relaxation of the unit cell in our DFT code, with starts or steps proposed by the learned potential PET-MAD, 2 runs (12 atoms): 63 to 89 s each on 8 vCPUs (AMD EPYC).", "HSE06 single points in our DFT code, with a search for lower electronic states (120 atoms): 158 s on one H200.", "r²SCAN relaxation of the unit cell in our DFT code, with starts or steps proposed by the learned potential PET-MAD, and its Berry phases, 2 runs (12 atoms): 61 to 75 s each on 8 vCPUs (AMD EPYC).", "r²SCAN relaxations and elastic bands of a clean wall in our DFT code, with starts or steps proposed by the learned potential PET-MAD and a rough term for long-range fields (120 atoms): 3,111 s on 16 vCPUs (AMD EPYC).", "r²SCAN single points in our DFT code, with a search for lower electronic states (120 atoms): 1,271 s on 16 vCPUs (AMD EPYC).", "PBEsol relaxation of the unit cell in our DFT code, with starts or steps proposed by the learned potential PET-MAD, and its Berry phases, 2 runs (12 atoms): 63 to 92 s each on 8 vCPUs (AMD EPYC).", "PBEsol relaxations and elastic bands of a clean wall in our DFT code, with starts or steps proposed by the learned potential PET-MAD and a rough term for long-range fields (120 atoms): 2,448 s on 16 vCPUs (AMD EPYC).", "PBEsol single points in our DFT code, with a search for lower electronic states (120 atoms): 274 s on 16 vCPUs (AMD EPYC)."]}